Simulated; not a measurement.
{"what": "The passage of one Au atom through graphene with a divacancy.", "series": ["Metals through graphene with a divacancy (the metal changes)", "Au through openings in graphene (the opening changes)", "Au through sheets with a divacancy (the sheet changes)"], "method": "Plane-wave PAW DFT in our DFT code, with a smooth cutoff about 420 eV, Gaussian smearing of 0.05 eV, a dipole correction and a search for lower electronic states at each minimum and top. Structures, and every value that names no other method, are from r²SCAN+rVV10 on a shifted 2×2 k-mesh, at its own lattice constant. The values of HSE06+rVV10, rev-vdW-DF2, RPBE are single points at those structures, and not their own minima or saddles. HSE06's rVV10 has our DFT code's own fitted damping. RPBE has no dispersion. Each value under energies includes the change that r²SCAN+rVV10 gave on a shifted 4×4 k-mesh. The periodic cell is neutral, with one guest, and the sheet free-standing, with no substrate, metal film or field. Energies are static, with no zero-point or thermal terms, and with collinear spin and no spin–orbit coupling.", "search": "The learned potential PET-MAD-S 1.6 proposed the structures: it dropped the atom on up to ten spots of each face (or of one, where they're alike) and put it at 16 random places in the sheet, all within 2.5 Å of the defect's middle, and relaxed 4 ways through, of which 1 had its minima relaxed in DFT. The minima and tops given here were then relaxed in r²SCAN+rVV10, with every atom free and the cell fixed, the tops by a climbing elastic band. The atom was also dropped into the widest channel in r²SCAN+rVV10 itself. The path is the lowest over all those hops, which may be joined through copies by symmetry. Hops that looked far lower than the highest weren't climbed. No path was tried on which the atom stays behind in place of one of the sheet's, so a lower route may exist.", "lab_check": "The barriers are unchecked, as we found no measured one for a metal's passage through a known opening. Against related measurements, mostly on supported sheets or bulk crystals, r²SCAN+rVV10 missed two of our marks. Taking a top under the free atom's energy plus 0.3 eV as passable, it gave 4 of 5 reported outcomes (3 of them inferred with DFT's help), but not the only one that was blocked, Au at bilayer silica. For K on graphene it gave a binding 46% (0.46 eV) stronger, and a height just over 7% lower, than those on graphite, against marks of 25% and 7%. It met our marks on 6 bond lengths in graphene's holes (1.2% off on average; 4 are EXAFS fits of N-doped carbon powders) and on adatoms' sites and magnetism (5 of 6 right, but not Co's site).", "known_errors": "The search can miss a lower path or minimum. A second one, with other random starts and twice the effort, moved 5 of 58 random cases' barriers by over 0.1 eV: one down by 0.4 eV (53%), and four up by 8 to 14%. Another learned potential led DFT to a barrier over 0.1 eV lower in 2 of 27 (by 4 to 5%), and to such a deeper minimum in 1 of 28 (by 7% of its binding). Cells about twice as large moved 10 barriers by 0.05 eV on average (1.5% of their mean, but 45% of the smallest), and their binding energies by up to 7%, though the cases that depend most on the k-mesh weren't among them. In 4 cases VASP, on the same structures, differed by up to 0.02 eV in the barrier (at most 8%) and up to 0.13 eV in the binding energy (29% of that one).", "definitions": "A minimum counts if the guest has pulled none of the sheet's atoms from its place and lies within 3.3 Å of the defect's axis, or else only where no other was found. A landing is the lowest such one that an atom dropped from that side relaxed into, which can lie within the sheet, or at which the proposed paths stopped at over 0.5 Å from the middle on that side, if the way from there has the same top. A barrier is the path's top over that landing, so it leaves out the energy to get away again afterwards. The binding energy is the free atom's and the empty sheet's, less that of the deepest minimum that counts, which needn't lie on the path. A height is over the sheet's middle plane, as that lies about the atom. The solid metal is fcc Au.", "empty_sheet": {"cell": "C70", "unstrained_lattice_constant_A": 2.455, "faces_are_alike": true, "widest_straight_channel_radius_to_the_nuclei_A": 1.77, "buckling_A": 0.01, "cell_moment_muB": {"r²SCAN+rVV10": 0.0, "HSE06+rVV10": 0.0, "rev-vdW-DF2": 0.0, "RPBE": 0.0}, "work_function_of_the_upper_face_eV": 4.47, "about": "This is the lowest form that was found from starts near the plain cut. One whose atoms have hopped to other sites could be lower.", "largest_move_as_the_opening_relaxed_A": 0.34}, "free_atom_moment_muB": {"r²SCAN+rVV10": 1.0, "HSE06+rVV10": 1.0, "rev-vdW-DF2": 1.0, "RPBE": 1.0}, "outcome": "In r²SCAN+rVV10 the opening holds the atom 4.6 eV more tightly than the perfect sheet does, so getting away costs more than passing.", "energies": {"barrier_from_above_eV": {"r²SCAN+rVV10": 0.0, "HSE06+rVV10": 0.0, "rev-vdW-DF2": 0.0, "RPBE": 0.0}, "binding_energy_eV": {"r²SCAN+rVV10": 5.08, "HSE06+rVV10": 4.98, "rev-vdW-DF2": 4.19, "RPBE": 2.97}, "top_over_the_free_atom_eV": {"r²SCAN+rVV10": -5.08, "HSE06+rVV10": -4.98, "rev-vdW-DF2": -4.19, "RPBE": -2.97}, "deepest_minimum_over_the_solid_metal_eV": {"r²SCAN+rVV10": -1.27}, "top_over_the_solid_metal_eV": {"r²SCAN+rVV10": -1.27}, "deepest_minimum_over_an_adatom_on_the_perfect_sheet_eV": {"r²SCAN+rVV10": -4.58, "HSE06+rVV10": -4.67, "rev-vdW-DF2": -3.81, "RPBE": -3.18}, "top_over_an_adatom_on_the_perfect_sheet_eV": {"r²SCAN+rVV10": -4.58, "HSE06+rVV10": -4.67, "rev-vdW-DF2": -3.81, "RPBE": -3.18}}, "agreement": {"barrier_from_above": "The 4 functionals span 0.00 eV, and agree on the sign.", "binding_energy": "The 4 functionals span 2.11 eV (42% of r²SCAN+rVV10's value), and agree on the sign.", "top_over_the_free_atom": "The 4 functionals span 2.11 eV (42% of r²SCAN+rVV10's value), and agree on the sign."}, "landing_from_above": {"height_A": 0.09, "nearest_neighbours_A": {"C": [1.98, 1.98, 1.98, 1.98]}, "guest_hirshfeld_moment_muB": 0.07, "guest_bader_charge_e": 0.59, "sheet_bonds_opened": ["C–C from 1.81 to 2.80 Å", "C–C from 1.81 to 2.80 Å"], "largest_move_of_a_sheet_atom_A": 0.68, "cell_moment_muB": {"r²SCAN+rVV10": 1.0, "HSE06+rVV10": 1.0, "rev-vdW-DF2": 0.79, "RPBE": 0.91}, "about_the_moments": "On the finer k-mesh r²SCAN+rVV10 gives the cell 0.49 μB, so these moments, and the splitting of any levels, come partly from the coarser one.", "work_function_of_the_upper_face_eV": 4.76}, "top_of_the_path": {"height_A": 0.09, "nearest_neighbours_A": {"C": [1.98, 1.98, 1.98, 1.98]}, "guest_hirshfeld_moment_muB": 0.07, "guest_bader_charge_e": 0.59, "sheet_bonds_opened": ["C–C from 1.81 to 2.80 Å", "C–C from 1.81 to 2.80 Å"], "largest_move_of_a_sheet_atom_A": 0.68, "cell_moment_muB": {"r²SCAN+rVV10": 1.0, "HSE06+rVV10": 1.0, "rev-vdW-DF2": 0.79, "RPBE": 0.91}, "about_the_moments": "On the finer k-mesh r²SCAN+rVV10 gives the cell 0.49 μB, so these moments, and the splitting of any levels, come partly from the coarser one.", "work_function_of_the_upper_face_eV": 4.76, "energy_of_bending_the_sheet_alone_eV": 3.34}, "path": {"about": "From above to below, in r²SCAN+rVV10, without the finer mesh. Energies count from the landing from above, and the images' include the smearing's entropy.", "steps": [{"minimum_eV": 0.0, "height_A": 0.09, "nearest_neighbours_A": {"C": [1.98, 1.98, 1.98, 1.98]}}, {"hop": "climbed", "top_eV": "at one of its ends", "images_height_A": [0.09, 0.04, -0.0, -0.08, -0.09], "images_eV": [0.0, 0.0, 0.0, 0.0, 0.0], "images_cell_moment_muB": [1.0, 1.0, 1.0, 1.0, 1.0]}, {"minimum_eV": 0.0, "height_A": -0.09, "nearest_neighbours_A": {"C": [1.98, 1.98, 1.98, 1.98]}}], "crosses_this_far_from_the_axis_A": 0.0}, "structures": {"about": "Cartesian positions in Å, from r²SCAN+rVV10, of the guest and of 24 of the sheet's atoms about its way.", "cell": [[14.728, 0.0, 0.0], [-7.364, 12.755, 0.0], [0.0, 0.0, 14.0]], "empty": ["C -1.94 2.46 0.00", "C -0.87 1.54 0.00", "C -1.89 3.87 0.00", "C 1.89 -3.87 0.01", "C 0.87 -1.54 0.00", "C 1.94 -2.46 0.00", "C 1.77 0.02 0.00", "C 3.10 -0.45 0.00", "C 0.43 2.20 0.00", "C 1.69 1.48 0.00", "C 0.53 3.72 0.00", "C 3.20 -1.84 0.01", "C 4.29 0.30 0.00", "C 2.95 2.32 0.00", "C -4.29 -0.30 0.00", "C -4.23 -1.71 0.00", "C -2.95 -2.32 0.00", "C -3.10 0.45 0.00", "C -1.77 -0.02 0.00", "C -3.20 1.84 0.00", "C -0.53 -3.72 0.00", "C 0.64 -4.52 0.00", "C -1.69 -1.48 0.00", "C -0.43 -2.20 0.00"], "landing_from_above": ["Au 0.00 -0.01 0.16", "C -1.78 2.49 0.26", "C -0.53 1.88 0.44", "C -1.82 3.91 0.23", "C 1.82 -3.91 -0.16", "C 0.52 -1.88 -0.21", "C 1.78 -2.49 -0.10", "C 1.89 0.48 0.44", "C 3.04 -0.30 0.26", "C 0.66 2.60 0.50", "C 1.92 1.88 0.50", "C 0.64 3.99 0.35", "C 3.01 -1.74 0.07", "C 4.30 0.38 0.23", "C 3.13 2.55 0.35", "C -4.30 -0.38 -0.17", "C -4.33 -1.80 -0.26", "C -3.13 -2.54 -0.36", "C -3.04 0.30 -0.10", "C -1.89 -0.48 -0.21", "C -3.01 1.74 0.07", "C -0.64 -3.98 -0.36", "C 0.61 -4.65 -0.26", "C -1.92 -1.87 -0.37", "C -0.66 -2.59 -0.37"], "top_of_the_path": ["Au 0.00 -0.01 0.16", "C -1.78 2.49 0.26", "C -0.53 1.88 0.44", "C -1.82 3.91 0.23", "C 1.82 -3.91 -0.16", "C 0.52 -1.88 -0.21", "C 1.78 -2.49 -0.10", "C 1.89 0.48 0.44", "C 3.04 -0.30 0.26", "C 0.66 2.60 0.50", "C 1.92 1.88 0.50", "C 0.64 3.99 0.35", "C 3.01 -1.74 0.07", "C 4.30 0.38 0.23", "C 3.13 2.55 0.35", "C -4.30 -0.38 -0.17", "C -4.33 -1.80 -0.26", "C -3.13 -2.54 -0.36", "C -3.04 0.30 -0.10", "C -1.89 -0.48 -0.21", "C -3.01 1.74 0.07", "C -0.64 -3.98 -0.36", "C 0.61 -4.65 -0.26", "C -1.92 -1.87 -0.37", "C -0.66 -2.59 -0.37"]}, "run_times": ["relaxation with r²SCAN+rVV10 in our DFT code (2 atoms): 4 s on 8 vCPUs (AMD EPYC).", "starting structures, relaxed by the learned potential PET-MAD-S 1.6 (70 atoms): 71 s on 4 vCPUs (AMD EPYC).", "r²SCAN+rVV10 relaxations in our DFT code, with searches for lower electronic states, 24 runs (70 to 71 atoms): 85 to 546 s each on 16 vCPUs (AMD EPYC).", "a search for resting places and paths, by the learned potential PET-MAD-S 1.6 (71 atoms): 538 s on 8 vCPUs (AMD EPYC).", "r²SCAN+rVV10 climbing elastic band in our DFT code, with a search for lower electronic states at its top, 3 runs (71 atoms): 117 to 879 s each on 16 vCPUs (AMD EPYC).", "single points in our DFT code, with searches for lower electronic states, by r²SCAN+rVV10, rev-vdW-DF2, RPBE, 3 runs (1 to 71 atoms): 47 to 436 s each on 16 vCPUs (AMD EPYC).", "HSE06+rVV10 single point in our DFT code, started from r²SCAN+rVV10's, with searches for lower electronic states, 3 runs (1 to 71 atoms): 10 to 28 s each on one H200.", "single points in our DFT code, with searches for lower electronic states, by r²SCAN+rVV10 (70 atoms): 145 s on 16 vCPUs (AMD EPYC).", "r²SCAN+rVV10 relaxation of the solid metal in our DFT code (1 atoms): 17 s on 8 vCPUs (AMD EPYC)."]}